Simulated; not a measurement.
{"formula": "Fe7(P6TeO24)(PO4)6", "space_group": "P1", "property": "electric field gradients and quadrupole couplings", "method": {"name": "r²SCAN+U (U = 2.5 eV on Fe)", "program": "dft", "known_error": "In our tests on 74 crystals, none a known magnet or with a U, 83 quadrupole couplings lay typically 10% from the measured ones, but small ones can be far off, and in four salts with nearly degenerate d orbitals Fe's Mössbauer splittings were mostly 1.6 to 3 times too large."}, "notes": ["The gradients are for atoms at rest. Vzz is the tensor's principal value of largest size. A coupling is the size of eQVzz/h, for the isotope's tabulated quadrupole moment Q (Stone, IAEA, INDC(NDS)-0833, 2021). A site's number counts its element's sites in the structure's order.", "Spin–orbit coupling is left out, which can move the gradients at and beside Te. In our tests it moved some heavy elements' by next to nothing, and Bi's in Bi₂Se₃ by over half.", "The gradients are those of the magnetic state, whose order, uneven filling of the orbitals or slight distortion can give a site a gradient or an asymmetry that the structure's symmetry forbids. Where it makes a site's atoms differ, the largest is given. An NQR line leaves out the hyperfine field of that order, which would split it.", "The remaining notes are on the crystal's structure and ground state.", "In our tests on oxides, the gap in r²SCAN with a U missed measured ones by 0.5 eV on average, and was about as often too wide as too narrow.", "r²SCAN+U can choose the wrong magnetic order, or give one to a crystal that really has none."], "caution": "Some of these results are doubtful; see the notes after them.", "values": {"sites": {"Fe1": {"Vzz_1e21_V_per_m2": 2.09, "asymmetry": 0.8}, "Fe2": {"Vzz_1e21_V_per_m2": -1.6, "asymmetry": 0.61}, "Fe3": {"Vzz_1e21_V_per_m2": 2.0, "asymmetry": 0.16}, "Fe4": {"Vzz_1e21_V_per_m2": 1.33, "asymmetry": 0.21}, "Fe5": {"Vzz_1e21_V_per_m2": 1.47, "asymmetry": 0.92}, "Fe6": {"Vzz_1e21_V_per_m2": 2.38, "asymmetry": 0.62}, "Fe7": {"Vzz_1e21_V_per_m2": 1.13, "asymmetry": 0.35}, "P1": {"Vzz_1e21_V_per_m2": 0.82, "asymmetry": 0.92}, "P2": {"Vzz_1e21_V_per_m2": 2.11, "asymmetry": 0.25}, "P3": {"Vzz_1e21_V_per_m2": -1.4, "asymmetry": 0.94}, "P4": {"Vzz_1e21_V_per_m2": 4.57, "asymmetry": 0.18}, "P5": {"Vzz_1e21_V_per_m2": 3.7, "asymmetry": 0.85}, "P6": {"Vzz_1e21_V_per_m2": 4.13, "asymmetry": 0.39}, "P7": {"Vzz_1e21_V_per_m2": -1.0, "asymmetry": 0.7}, "P8": {"Vzz_1e21_V_per_m2": 4.99, "asymmetry": 0.33}, "P9": {"Vzz_1e21_V_per_m2": 0.78, "asymmetry": 0.87}, "P10": {"Vzz_1e21_V_per_m2": 4.52, "asymmetry": 0.39}, "P11": {"Vzz_1e21_V_per_m2": 4.35, "asymmetry": 0.28}, "P12": {"Vzz_1e21_V_per_m2": 2.25, "asymmetry": 0.44}, "Te": {"Vzz_1e21_V_per_m2": 4.9, "asymmetry": 0.93}, "O1": {"Vzz_1e21_V_per_m2": -11.5, "asymmetry": 0.23, "Vzz_axis": "at 83° to its shortest bond (to P)", "isotope": "17O", "quadrupole_coupling_size_MHz": 7.13, "highest_NQR_line_MHz": 2.12}, "O2": {"Vzz_1e21_V_per_m2": 7.98, "asymmetry": 0.35, "Vzz_axis": "towards a neighbouring P", "isotope": "17O", "quadrupole_coupling_size_MHz": 4.94, "highest_NQR_line_MHz": 1.45}, "O3": {"Vzz_1e21_V_per_m2": 8.76, "asymmetry": 0.39, "Vzz_axis": "at 19° to its shortest bond (to P)", "isotope": "17O", "quadrupole_coupling_size_MHz": 5.42, "highest_NQR_line_MHz": 1.58}, "O4": {"Vzz_1e21_V_per_m2": -8.36, "asymmetry": 0.32, "Vzz_axis": "at 82° to its shortest bond (to P)", "isotope": "17O", "quadrupole_coupling_size_MHz": 5.17, "highest_NQR_line_MHz": 1.52}, "O5": {"Vzz_1e21_V_per_m2": -9.22, "asymmetry": 0.4, "Vzz_axis": "at 85° to its shortest bond (to P)", "isotope": "17O", "quadrupole_coupling_size_MHz": 5.71, "highest_NQR_line_MHz": 1.66}, "O6": {"Vzz_1e21_V_per_m2": 8.25, "asymmetry": 0.15, "Vzz_axis": "towards a neighbouring P", "isotope": "17O", "quadrupole_coupling_size_MHz": 5.11, "highest_NQR_line_MHz": 1.52}, "O7": {"Vzz_1e21_V_per_m2": 8.77, "asymmetry": 0.34, "Vzz_axis": "towards a neighbouring P", "isotope": "17O", "quadrupole_coupling_size_MHz": 5.43, "highest_NQR_line_MHz": 1.59}, "O8": {"Vzz_1e21_V_per_m2": 10.4, "asymmetry": 0.36, "Vzz_axis": "at 13° to its shortest bond (to P)", "isotope": "17O", "quadrupole_coupling_size_MHz": 6.45, "highest_NQR_line_MHz": 1.89}, "O9": {"Vzz_1e21_V_per_m2": 9.28, "asymmetry": 0.3, "Vzz_axis": "at 13° to its shortest bond (to P)", "isotope": "17O", "quadrupole_coupling_size_MHz": 5.75, "highest_NQR_line_MHz": 1.69}, "O10": {"Vzz_1e21_V_per_m2": 7.34, "asymmetry": 0.87, "Vzz_axis": "towards a neighbouring P", "isotope": "17O", "quadrupole_coupling_size_MHz": 4.54, "highest_NQR_line_MHz": 1.23}, "O11": {"Vzz_1e21_V_per_m2": -10.0, "asymmetry": 0.15, "Vzz_axis": "at 87° to its shortest bond (to P)", "isotope": "17O", "quadrupole_coupling_size_MHz": 6.2, "highest_NQR_line_MHz": 1.85}, "O12": {"Vzz_1e21_V_per_m2": -10.1, "asymmetry": 0.72, "Vzz_axis": "at 86° to its shortest bond (to P)", "isotope": "17O", "quadrupole_coupling_size_MHz": 6.28, "highest_NQR_line_MHz": 1.74}, "O13": {"Vzz_1e21_V_per_m2": 15.4, "asymmetry": 0.4, "Vzz_axis": "at 28° to its shortest bond (to P)", "isotope": "17O", "quadrupole_coupling_size_MHz": 9.5, "highest_NQR_line_MHz": 2.77}, "O14": {"Vzz_1e21_V_per_m2": 9.26, "asymmetry": 0.85, "Vzz_axis": "at 30° to its shortest bond (to P)", "isotope": "17O", "quadrupole_coupling_size_MHz": 5.73, "highest_NQR_line_MHz": 1.55}, "O15": {"Vzz_1e21_V_per_m2": 8.35, "asymmetry": 0.16, "Vzz_axis": "at 18° to its shortest bond (to P)", "isotope": "17O", "quadrupole_coupling_size_MHz": 5.17, "highest_NQR_line_MHz": 1.54}, "O16": {"Vzz_1e21_V_per_m2": 8.98, "asymmetry": 0.11, "Vzz_axis": "towards a neighbouring P", "isotope": "17O", "quadrupole_coupling_size_MHz": 5.56, "highest_NQR_line_MHz": 1.66}, "O17": {"Vzz_1e21_V_per_m2": 15.5, "asymmetry": 0.47, "Vzz_axis": "at 27° to its shortest bond (to P)", "isotope": "17O", "quadrupole_coupling_size_MHz": 9.61, "highest_NQR_line_MHz": 2.77}, "O18": {"Vzz_1e21_V_per_m2": 8.2, "asymmetry": 0.54, "Vzz_axis": "towards a neighbouring P", "isotope": "17O", "quadrupole_coupling_size_MHz": 5.07, "highest_NQR_line_MHz": 1.45}, "O19": {"Vzz_1e21_V_per_m2": -11.4, "asymmetry": 0.17, "Vzz_axis": "at 83° to its shortest bond (to P)", "isotope": "17O", "quadrupole_coupling_size_MHz": 7.08, "highest_NQR_line_MHz": 2.11}, "O20": {"Vzz_1e21_V_per_m2": 8.77, "asymmetry": 0.67, "Vzz_axis": "towards a neighbouring P", "isotope": "17O", "quadrupole_coupling_size_MHz": 5.43, "highest_NQR_line_MHz": 1.52}, "O21": {"Vzz_1e21_V_per_m2": 8.99, "asymmetry": 0.34, "Vzz_axis": "at 13° to its shortest bond (to P)", "isotope": "17O", "quadrupole_coupling_size_MHz": 5.57, "highest_NQR_line_MHz": 1.63}, "O22": {"Vzz_1e21_V_per_m2": 7.82, "asymmetry": 0.32, "Vzz_axis": "towards a neighbouring P", "isotope": "17O", "quadrupole_coupling_size_MHz": 4.84, "highest_NQR_line_MHz": 1.42}, "O23": {"Vzz_1e21_V_per_m2": 9.7, "asymmetry": 0.81, "Vzz_axis": "at 24° to its shortest bond (to P)", "isotope": "17O", "quadrupole_coupling_size_MHz": 6.01, "highest_NQR_line_MHz": 1.64}, "O24": {"Vzz_1e21_V_per_m2": 15.7, "asymmetry": 0.33, "Vzz_axis": "at 25° to its shortest bond (to P)", "isotope": "17O", "quadrupole_coupling_size_MHz": 9.69, "highest_NQR_line_MHz": 2.85}, "O25": {"Vzz_1e21_V_per_m2": 9.33, "asymmetry": 0.41, "Vzz_axis": "at 20° to its shortest bond (to P)", "isotope": "17O", "quadrupole_coupling_size_MHz": 5.77, "highest_NQR_line_MHz": 1.68}, "O26": {"Vzz_1e21_V_per_m2": 16.3, "asymmetry": 0.13, "Vzz_axis": "at 13° to its shortest bond (to P)", "isotope": "17O", "quadrupole_coupling_size_MHz": 10.1, "highest_NQR_line_MHz": 3.02}, "O27": {"Vzz_1e21_V_per_m2": 7.46, "asymmetry": 0.83, "Vzz_axis": "towards a neighbouring P", "isotope": "17O", "quadrupole_coupling_size_MHz": 4.61, "highest_NQR_line_MHz": 1.26}, "O28": {"Vzz_1e21_V_per_m2": 7.09, "asymmetry": 0.88, "Vzz_axis": "at 17° to its shortest bond (to P)", "isotope": "17O", "quadrupole_coupling_size_MHz": 4.39, "highest_NQR_line_MHz": 1.18}, "O29": {"Vzz_1e21_V_per_m2": 16.4, "asymmetry": 0.25, "Vzz_axis": "at 18° to its shortest bond (to P)", "isotope": "17O", "quadrupole_coupling_size_MHz": 10.2, "highest_NQR_line_MHz": 3.01}, "O30": {"Vzz_1e21_V_per_m2": 7.98, "asymmetry": 0.79, "Vzz_axis": "at 37° to its shortest bond (to P)", "isotope": "17O", "quadrupole_coupling_size_MHz": 4.94, "highest_NQR_line_MHz": 1.35}, "O31": {"Vzz_1e21_V_per_m2": 8.19, "asymmetry": 0.58, "Vzz_axis": "at 18° to its shortest bond (to P)", "isotope": "17O", "quadrupole_coupling_size_MHz": 5.07, "highest_NQR_line_MHz": 1.44}, "O32": {"Vzz_1e21_V_per_m2": 7.49, "asymmetry": 0.84, "Vzz_axis": "towards a neighbouring P", "isotope": "17O", "quadrupole_coupling_size_MHz": 4.64, "highest_NQR_line_MHz": 1.26}, "O33": {"Vzz_1e21_V_per_m2": 15.3, "asymmetry": 0.4, "Vzz_axis": "at 28° to its shortest bond (to P)", "isotope": "17O", "quadrupole_coupling_size_MHz": 9.45, "highest_NQR_line_MHz": 2.75}, "O34": {"Vzz_1e21_V_per_m2": 8.85, "asymmetry": 0.59, "Vzz_axis": "at 20° to its shortest bond (to P)", "isotope": "17O", "quadrupole_coupling_size_MHz": 5.48, "highest_NQR_line_MHz": 1.55}, "O35": {"Vzz_1e21_V_per_m2": 7.46, "asymmetry": 0.12, "Vzz_axis": "towards a neighbouring P", "isotope": "17O", "quadrupole_coupling_size_MHz": 4.62, "highest_NQR_line_MHz": 1.38}, "O36": {"Vzz_1e21_V_per_m2": -10.5, "asymmetry": 0.95, "Vzz_axis": "at 87° to its shortest bond (to P)", "isotope": "17O", "quadrupole_coupling_size_MHz": 6.52, "highest_NQR_line_MHz": 1.74}, "O37": {"Vzz_1e21_V_per_m2": -10.2, "asymmetry": 0.94, "Vzz_axis": "at 89° to its shortest bond (to P)", "isotope": "17O", "quadrupole_coupling_size_MHz": 6.31, "highest_NQR_line_MHz": 1.69}, "O38": {"Vzz_1e21_V_per_m2": -8.67, "asymmetry": 0.39, "Vzz_axis": "at 81° to its shortest bond (to P)", "isotope": "17O", "quadrupole_coupling_size_MHz": 5.36, "highest_NQR_line_MHz": 1.56}, "O39": {"Vzz_1e21_V_per_m2": 9.3, "asymmetry": 0.33, "Vzz_axis": "towards a neighbouring P", "isotope": "17O", "quadrupole_coupling_size_MHz": 5.76, "highest_NQR_line_MHz": 1.69}, "O40": {"Vzz_1e21_V_per_m2": -8.62, "asymmetry": 0.58, "Vzz_axis": "at 85° to its shortest bond (to P)", "isotope": "17O", "quadrupole_coupling_size_MHz": 5.34, "highest_NQR_line_MHz": 1.51}, "O41": {"Vzz_1e21_V_per_m2": 8.5, "asymmetry": 0.18, "Vzz_axis": "at 14° to its shortest bond (to P)", "isotope": "17O", "quadrupole_coupling_size_MHz": 5.26, "highest_NQR_line_MHz": 1.57}, "O42": {"Vzz_1e21_V_per_m2": 7.98, "asymmetry": 0.31, "Vzz_axis": "towards a neighbouring P", "isotope": "17O", "quadrupole_coupling_size_MHz": 4.94, "highest_NQR_line_MHz": 1.45}, "O43": {"Vzz_1e21_V_per_m2": 9.88, "asymmetry": 0.72, "Vzz_axis": "at 23° to its shortest bond (to P)", "isotope": "17O", "quadrupole_coupling_size_MHz": 6.12, "highest_NQR_line_MHz": 1.69}, "O44": {"Vzz_1e21_V_per_m2": -9.21, "asymmetry": 0.17, "Vzz_axis": "at 86° to its shortest bond (to P)", "isotope": "17O", "quadrupole_coupling_size_MHz": 5.7, "highest_NQR_line_MHz": 1.7}, "O45": {"Vzz_1e21_V_per_m2": 8.44, "asymmetry": 0.37, "Vzz_axis": "towards a neighbouring P", "isotope": "17O", "quadrupole_coupling_size_MHz": 5.23, "highest_NQR_line_MHz": 1.53}, "O46": {"Vzz_1e21_V_per_m2": 9.0, "asymmetry": 0.55, "Vzz_axis": "at 25° to its shortest bond (to P)", "isotope": "17O", "quadrupole_coupling_size_MHz": 5.57, "highest_NQR_line_MHz": 1.59}, "O47": {"Vzz_1e21_V_per_m2": 8.36, "asymmetry": 0.51, "Vzz_axis": "at 14° to its shortest bond (to P)", "isotope": "17O", "quadrupole_coupling_size_MHz": 5.17, "highest_NQR_line_MHz": 1.48}, "O48": {"Vzz_1e21_V_per_m2": -9.28, "asymmetry": 0.79, "Vzz_axis": "at 85° to its shortest bond (to P)", "isotope": "17O", "quadrupole_coupling_size_MHz": 5.74, "highest_NQR_line_MHz": 1.57}}}, "structure": {"cell": {"a": 8.573, "b": 8.376, "c": 11.848, "alpha": 91.03, "beta": 90.24, "gamma": 89.56}, "sites": [["Fe", "1a", 0, 0, 0], ["Fe", "1a", -0.0078, 0.5044, 0.2605], ["Fe", "1a", 0.4333, 0.4981, 0.5047], ["Fe", "1a", 0.4385, 0.9968, 0.7638], ["Fe", "1a", 0.4908, 1.0098, 0.2638], ["Fe", "1a", 0.9418, 1.006, 0.5025], ["Fe", "1a", 0.9363, 0.5023, 0.7712], ["P", "1a", 0.0721, 0.6345, 0.5352], ["P", "1a", 0.0751, 0.1494, 0.7374], ["P", "1a", 0.2171, 0.2141, 0.3918], ["P", "1a", 0.22, 0.7188, 0.8834], ["P", "1a", 0.3494, 0.6458, 0.2332], ["P", "1a", 0.3501, 0.1452, 0.0297], ["P", "1a", 0.5749, 0.8609, 0.5145], ["P", "1a", 0.5861, 0.3614, 0.7329], ["P", "1a", 0.7107, 0.2915, 0.3754], ["P", "1a", 0.7225, 0.7827, 0.8769], ["P", "1a", 0.8519, 0.3585, 0.0208], ["P", "1a", 0.847, 0.8627, 0.2297], ["Te", "1a", 0.4977, 0.5013, 0.9967], ["O", "1a", 0.0303, 0.0368, 0.8338], ["O", "1a", 0.0247, 0.6004, 0.4133], ["O", "1a", 0.0814, 0.3227, 0.7783], ["O", "1a", 0.038, 0.8082, 0.5697], ["O", "1a", 0.0966, 0.3148, 0.3288], ["O", "1a", 0.1462, 0.0686, 0.4452], ["O", "1a", 0.1559, 0.8205, 0.9799], ["O", "1a", 0.0976, 0.6524, 0.8022], ["O", "1a", 0.1774, 0.1303, 0.0508], ["O", "1a", 0.193, 0.5817, 0.1975], ["O", "1a", 0.2378, 0.088, 0.7054], ["O", "1a", 0.2505, 0.6236, 0.549], ["O", "1a", 0.2993, 0.5655, 0.9387], ["O", "1a", 0.3292, 0.1664, 0.2953], ["O", "1a", 0.2935, 0.3149, 0.4859], ["O", "1a", 0.3418, 0.8023, 0.815], ["O", "1a", 0.3865, 0.3277, 0.0592], ["O", "1a", 0.3481, 0.8231, 0.2598], ["O", "1a", 0.406, 0.55, 0.3349], ["O", "1a", 0.3969, 0.1076, 0.9096], ["O", "1a", 0.502, 0.4858, 0.6642], ["O", "1a", 0.4749, 0.8879, 0.6179], ["O", "1a", 0.4555, 0.0439, 0.1057], ["O", "1a", 0.4716, 0.6181, 0.135], ["O", "1a", 0.5101, 0.9718, 0.4228], ["O", "1a", 0.542, 0.387, 0.8612], ["O", "1a", 0.54, 0.1929, 0.7009], ["O", "1a", 0.5683, 0.6839, 0.4763], ["O", "1a", 0.5951, 0.6911, 0.9471], ["O", "1a", 0.6361, 0.1959, 0.2773], ["O", "1a", 0.5979, 0.3458, 0.4671], ["O", "1a", 0.6427, 0.923, 0.8213], ["O", "1a", 0.6818, 0.411, 0.0625], ["O", "1a", 0.6688, 0.8763, 0.2276], ["O", "1a", 0.7456, 0.8982, 0.5391], ["O", "1a", 0.7654, 0.3631, 0.7282], ["O", "1a", 0.7816, 0.676, 0.7789], ["O", "1a", 0.7822, 0.4347, 0.3173], ["O", "1a", 0.8436, 0.8361, 0.9611], ["O", "1a", 0.8324, 0.1893, 0.4341], ["O", "1a", 0.8497, 0.1862, -0.0204], ["O", "1a", 0.889, 0.6926, 0.1978], ["O", "1a", 0.8992, 0.478, 0.9313], ["O", "1a", 0.9072, 0.9049, 0.3494], ["O", "1a", 0.9552, 0.3798, 0.1233], ["O", "1a", 0.98, 0.5214, 0.6096], ["O", "1a", 0.9609, 0.1268, 0.641], ["O", "1a", 0.9314, 0.984, 0.1576]], "relaxed_in": "r²SCAN+U (U = 2.5 eV on Fe)", "starting_structure": "a calculated one from the Materials Project"}, "ground_state": {"method": "r²SCAN+U", "program": "dft", "energy_above_hull_meV_per_atom": 141, "magnetic_order": "ferrimagnetic"}, "notes_on_the_results": {"notes": ["By Löwdin's projections, O24's p orbital along the axis of Vzz holds 1.45 electrons, and the two across it 1.82 each on average; O26's p orbital along the axis of Vzz holds 1.46 electrons, and the two across it 1.84 each on average; O29's p orbital along the axis of Vzz holds 1.45 electrons, and the two across it 1.84 each on average. These counts move charge from anions to cations, so they compare only between sites with like neighbours, and to about 0.03 electron. In our tests such counts followed large changes of a gradient, but not always those of about 10%.", "Where the asymmetry is near 1, Vzz's sign and axis say little.", "The remaining notes are on the crystal's structure and ground state.", "The crystal's relaxation moved far from the starting structure.", "The electrons with a U may settle in several states, and this is the lowest that a search found in this cell.", "The ground state's band edges weren't searched for again with spin–orbit coupling, so its gap with that may be too wide."]}, "run_times": {"this_property": ["r²SCAN+U single point with electric field gradients (68 atoms, 60 k-points, spin-polarised): 14 min on 16 vCPUs (Intel Xeon).", "r²SCAN+U single point (68 atoms, 60 k-points, spin-polarised): 19 min on 16 vCPUs (Intel Xeon).", "Together these used 8.8 vCPU-hours."]}}